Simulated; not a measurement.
{"formula": "Ba3AgRu2O9", "space_group": "P-3m1", "property": "orbital make-up of the electronic states", "method": {"name": "r²SCAN, with Löwdin's projections of the states", "program": "our DFT code", "known_error": "In our tests on 61 crystals, our DFT code and VASP agreed within 0.05 eV on a centre and 1 point on a share nine times in ten, but another choice of orbitals often changes a share by 10 to 60% of itself, and typically moves a centre by 0.1 eV, or by 0.3 for an early metal's d and 0.7 for a metal's p."}, "notes": ["Our DFT code projects the states on free atoms' orbitals, made orthogonal by Löwdin's method, and our own script averages over energy, so counts and shares are approximate.", "A shell's centre is the mean energy of the middle 80% of its filled states, over all its element's atoms, and its marks are the means around their 10% and 90% points. Its count includes its share of the bonds, so a formally empty shell has one too.", "What a shell has below the lowest energy that is counted, as in the 2s bands of N, O and F, is left out, so its count can be short.", "Energies are from the Fermi level, and states are counted down to −12 eV, or −17 for Ba 5p. A shell may have gaps between its marks, so its centre is a mean and needn't be a level. Weight in a distant band can pull a mark far out, and the centre too.", "Densities of states are of both spins, and are converged to about 5%, except beside narrow peaks and in dips. Those at the Fermi level are averaged over about 0.1 eV, so beside a steep edge they take in its tail.", "The rest of the states lies in shells that aren't named, such as most elements' outer s, or in no orbital, as between the atoms. Most metals' empty p shells aren't projected on, so their neighbours' counts and shares take in part of that weight.", "The empty d shell of Ba is projected on for the shares, and not for the counts.", "The d shell of Ba is wide enough to take in part of the neighbours' states, so its weight at the Fermi level can be too high.", "These states are calculated without spin–orbit coupling, which would split Ba 5p.", "The remaining notes are on the crystal's structure and ground state.", "Without a U, r²SCAN can turn an insulating oxide or halide with moments into a metal.", "r²SCAN can give a metal moments that are too large, or that the real one lacks, and can choose the wrong order."], "caution": "The crystal's structure or ground state is in some doubt; see the notes after the results.", "values": {"filled_shells": {"Ag 4d": {"electrons_per_atom": 9.6, "centre_eV": -2.51, "lower_mark_eV": -4.8, "upper_mark_eV": -0.5}, "Ba 5p": {"electrons_per_atom": 5.9, "centre_eV": -11.26, "lower_mark_eV": -11.6, "upper_mark_eV": -10.0}, "Ru 4d": {"electrons_per_atom": 5.6, "centre_eV": -4.35, "lower_mark_eV": -6.4, "upper_mark_eV": -0.3}, "O 2p": {"electrons_per_atom": 5.0, "centre_eV": -2.89, "lower_mark_eV": -5.8, "upper_mark_eV": -0.8}}, "states_at_the_fermi_level_per_eV_per_atom": 0.5, "mean_states_per_eV_per_atom_in_ranges_from_the_fermi_level": {"−1.5 to 0 eV": 0.76, "−0.3 to 0 eV": 0.89, "0 to 0.3 eV": 0.23, "0 to 1.5 eV": 0.23}, "shares_at_the_fermi_level_percent": {"O 2p": 53, "Ru 4d": 34, "Ag 4d": 7, "Ba 5d": 3, "the rest": 3}, "states_at_the_fermi_level_per_eV_per_atom_of_its_element": {"Ag 4d": 0.54, "Ba 5d": 0.069, "Ru 4d": 1.27, "O 2p": 0.44}}, "structure": {"cell": {"a": 5.784, "c": 7.256}, "sites": [["Ag", "1a", 0, 0, 0], ["Ba", "1b", 0, 0, 0.5], ["Ba", "2d", "1/3", "2/3", 0.1732], ["Ru", "2d", "1/3", "2/3", 0.6647], ["O", "3f", 0.5, 0, 0.5], ["O", "6i", 0.1772, 0.8228, 0.8047]], "relaxed_in": "r²SCAN", "starting_structure": "a calculated one from the Alexandria database"}, "ground_state": {"method": "r²SCAN", "program": "our DFT code", "energy_above_hull_meV_per_atom": 6, "magnetic_order": "antiferromagnetic"}, "notes_on_the_results": {"notes": ["Within 1.5 eV of the Fermi level the density of states, per eV and atom and averaged over about 0.1 eV, is highest (1.23) at −1.10 eV. It stays above half of that from −2.43 to −0.98 eV, which reaches beyond those 1.5 eV. Unaveraged, it is under 0.002, as in a gap or a very light band, from about +0.18 to +1.13 eV.", "The remaining notes are on the crystal's structure and ground state.", "The ground state's Fermi level lies about 0.2 eV below a gap of about 1.0 eV, with 2 holes between them for every 30 atoms.", "The ground state leaves out spin–orbit coupling, which is strong on Ru, and can change or remove the moments, and with them the order and any gap."]}, "run_times": {"this_property": ["Our DFT code, r²SCAN single point with density of states, 2 runs (30 atoms, 147 k-points, 845-point k-mesh for the density of states, spin-polarised): 58 to 68 s each on 16 vCPUs (AMD EPYC).", "Of these, the runs added for the analysis of the shells (methods run: r²SCAN) used 18 vCPU-minutes.", "Of these, the runs added for the analysis of the Fermi level (methods run: r²SCAN) used 15 vCPU-minutes.", "A calculation may also rest on runs that weren't added for it."]}}